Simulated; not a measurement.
{"formula": "C14H14BrNO3", "space_group": "P-1", "property": "effective masses", "method": {"name": "r²SCAN+rVV10 without spin–orbit coupling or phonons, as the bare bands' conductivity masses, averaged over each edge's carriers at 300 K", "program": "The DFT code and BoltzTraP2 26.3.1"}, "notes": ["A carrier's mass is the harmonic mean over directions.", "The distance to the next band is the least at one k-point, among the states within 0.1 eV of the edge.", "A density-of-states mass gives the effective density of states at 300 K, and can lie under the conductivity mass where a band isn't parabolic.", "Values are capped at 50 mₑ. A heavier mass is only rough, and the interpolation's noise can make it far too light.", "Coordinates of k are in the reciprocal axes of the conventional cell.", "The remaining notes are on the crystal's structure and ground state.", "In a crystal of molecules, the gap in r²SCAN+rVV10 was typically 35 to 45% narrower than by G₀W₀ in our tests."], "structure": {"cell": {"a": 6.343, "b": 9.164, "c": 11.586, "alpha": 104.51, "beta": 100.18, "gamma": 94.72}, "sites": [["C", "2i", -0.0154, 0.0048, 0.277], ["C", "2i", 0.0767, 0.2334, 0.4582], ["C", "2i", 0.0858, 0.8494, 0.6564], ["C", "2i", 0.1485, 0.7369, 0.7314], ["C", "2i", 0.2172, 0.5562, 0.912], ["C", "2i", 0.2379, 0.7145, 0.9418], ["C", "2i", 0.2522, 0.4861, 0.0054], ["C", "2i", 0.2611, 0.2476, 0.053], ["C", "2i", 0.2952, 0.7992, 0.065], ["C", "2i", 0.3078, 0.5669, 0.1287], ["C", "2i", 0.3283, 0.7263, 0.1557], ["C", "2i", 0.3205, 0.3286, 0.1789], ["C", "2i", 0.3439, 0.483, 0.2178], ["C", "2i", 0.4071, 0.5635, 0.3497], ["H", "2i", 0.0258, 0.3379, 0.5068], ["H", "2i", 0.0389, 0.9396, 0.341], ["H", "2i", 0.1094, 0.1586, 0.5173], ["H", "2i", 0.1408, 0.0673, 0.7963], ["H", "2i", 0.1218, 0.0333, 0.2374], ["H", "2i", 0.1752, 0.488, 0.8188], ["H", "2i", 0.228, 0.264, 0.4314], ["H", "2i", 0.2033, 0.9102, 0.8902], ["H", "2i", 0.3123, 0.922, 0.0866], ["H", "2i", 0.2714, 0.6148, 0.3824], ["H", "2i", 0.3526, 0.26, 0.2421], ["H", "2i", 0.3729, 0.7935, 0.2497], ["H", "2i", 0.4585, 0.485, 0.4023], ["H", "2i", 0.4606, 0.3447, 0.6331], ["O", "2i", 0.1453, 0.6029, 0.6797], ["O", "2i", 0.2293, 0.3314, 0.9698], ["O", "2i", 0.2368, 0.1094, 0.012], ["N", "2i", 0.2006, 0.7963, 0.8549], ["Br", "2i", 0.3644, 0.9073, 0.6049]], "relaxed_in": "r²SCAN+rVV10", "starting_structure": "a measured one from the Crystallography Open Database"}, "values": {"electron_mass_mₑ": 3.5, "electron_masses_by_direction_mₑ": {"at 3° from [01−1]": 1.3, "at 12° from [111]": 14, "at 25° from a": 32}, "electron_density_of_states_mass_mₑ": 7.2, "effective_density_of_conduction_states_at_300_K_per_cm3": 4.8e+20, "conduction_bottom_at": "near k = (0.22, 0.26, −0.26)", "distance_to_the_next_conduction_band_eV": 0.12, "hole_mass_mₑ": 15, "hole_masses_by_direction_mₑ": {"at 2° from [110]": 5.3, "at 25° from [1−10]": "over 50", "at 16° from the normal to the ab plane": "over 50"}, "hole_density_of_states_mass_mₑ": 14, "effective_density_of_valence_states_at_300_K_per_cm3": 1.3e+21, "valence_top_at": "zone-boundary point k = (0, 0, 0.5)", "distance_to_the_next_valence_band_eV": 0.01}, "ground_state": {"method": "r²SCAN+rVV10", "program": "dft", "energy_above_hull_meV_per_atom": 200, "magnetic_order": "none"}, "notes_on_the_results": {"notes": ["Holes, whose edge lies at the zone-boundary point k = (0, 0, 0.5): 5.35 mₑ at 2° from [110], 220 at 25° from [1−10] and 420 at 16° from the normal to the ab plane, with a harmonic mean of 15.5. Their density-of-states mass, with all bands and valleys, is 13.6 mₑ. At the edge's own wavevector, the next band lies 0.14 eV lower. Among the states within 0.1 eV of the edge, that vertical distance falls to about 0.01 eV.", "The remaining notes are on the crystal's structure and ground state.", "Its volume ends 7% smaller than in the measured structure from which it began. The calculation leaves out thermal and zero-point expansion."], "on_the_method": {"known_error": "We have no test on crystals of molecules or on bands as narrow as its electrons' and holes', whose masses depend strongly on the functional, and whose real carriers often hop as small polarons."}}, "run_times": {"this_property": ["r²SCAN+rVV10 single point with band energies, 6 runs (66 atoms, 16 k-points): from 13 s (bands at 50 k-points) to 2.0 min (bands at 320 k-points) on 16 vCPUs, summing to 4.5 min.", "BoltzTraP2, band interpolation and Boltzmann transport (66 atoms, 5 bands, 560 irreducible k-points): 6 s on 4 vCPUs (AMD EPYC).", "Together these used 72 vCPU-minutes."]}}